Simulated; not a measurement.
{"formula": "Y3BiSe6", "space_group": "P2_1/m", "property": "point defect", "of": {"defect": "Y vacancy", "site": ["Y", "2e", 0.3404, 0.25, 0.9199]}, "method": {"name": "r²SCAN+rVV10 supercell at one k-point, searched from several starting structures in PBEsol, corrected for its size, and set against HSE06's band edges", "program": "VASP 6.6.1, with our DFT code for the band edges and the permittivity, and pydefect 0.10.1 for the correction"}, "notes": ["Charges from +3 to −3 were calculated, in a supercell of 60 atoms whose images lie 11.7 Å apart. There, at one mean-value k-point, away from Γ, VASP relaxed 41 defect structures with PBEsol, and then, with r²SCAN+rVV10, the best at each charge that the defect held. A relaxation stops, often at its first step in the second functional, once it is predicted to gain under 4 meV more in the first or 8 meV in the second, and that gain is counted. One that runs out of steps may have up to 50 meV left. The size correction (after Kumagai and Oba) uses a static permittivity taken as 19 to 80 by axis. In our DFT code's perturbation theory with r²SCAN a polar vibration is too near zero in frequency to fix the permittivity, and that vibration is taken as real and very soft. Of three sites it is on the one that is lowest at a charge of −3, by 0.47 and 0.55 eV in PBEsol. Its other charges were started only there, and on another site its levels may differ.", "At a charge of −1 or above, the vacancy's holes can bond the anions around it in many ways. So further starting structures brought those anions together, or moved one towards the empty site. The most promising new structures, if any, were also relaxed in r²SCAN+rVV10, and count where it finds them clearly lower. A still lower one isn't ruled out.", "The remaining notes are on the crystal's structure and ground state.", "Without spin–orbit coupling, the gap in r²SCAN+rVV10 of a compound of Pb, Bi or Po can be far wider than the real one, as it is in PbTe and Bi₂Te₃.", "With spin–orbit coupling a gap in r²SCAN+rVV10 is usually too narrow, so it needn't be nearer the real one than the gap without."], "caution": "Some of these results are doubtful; see the notes after them.", "values": {"host_band_gap_eV": 2.15, "stable_charges": [3, 1, -3], "further_charges_may_be_stable": true, "transition_levels": [{"charges": "+3/+1", "above_valence_band_eV": 0.4, "below_conduction_band_eV": 1.75}, {"charges": "+1/-3", "above_valence_band_eV": 0.69, "below_conduction_band_eV": 1.46}], "formation_energy_with_fermi_level_at_valence_band_top_eV": {"+3": 0.49, "+1": 1.28, "0": 2.69, "-1": 2.81, "-3": 4.05}, "formation_energy_with_fermi_level_in_mid_gap_eV": 0.83, "growth_for_these_energies": {"favours_the_defect": "most", "chemical_potentials_from_elements_at_0_K_eV": {"Y": -5.13}, "in_equilibrium_with": ["the phases into which the crystal would decompose, in its place", "solid Y₂Se₃ from the Materials Project", "solid Y₈Se₁₅ (structure by analogy)"]}, "opposite_growth": {"chemical_potentials_from_elements_at_0_K_eV": {"Y": -4.38}, "in_equilibrium_with": ["the phases into which the crystal would decompose, in its place", "elemental Bi", "solid Bi₂Se₃ from the Materials Project", "solid Y₂Se₃ from the Materials Project"], "adds_to_formation_energy_eV": 0.75}}, "structure": {"cell": {"a": 11.653, "b": 4.136, "c": 11.834, "beta": 109.4}, "sites": [["Y", "2e", 0.0693, 0.25, 0.1656], ["Y", "2e", 0.3404, 0.25, 0.9199], ["Y", "2e", 0.8298, 0.25, 0.505], ["Bi", "2e", 0.478, 0.25, 0.3141], ["Se", "2e", 0.0141, 0.25, 0.3814], ["Se", "2e", 0.1053, 0.25, 0.9371], ["Se", "2e", 0.3841, 0.25, 0.5297], ["Se", "2e", 0.5808, 0.25, 0.9068], ["Se", "2e", 0.6983, 0.25, 0.2542], ["Se", "2e", 0.764, 0.25, 0.7217]], "relaxed_in": "r²SCAN+rVV10", "starting_structure": "a calculated one from the Alexandria database"}, "ground_state": {"method": "r²SCAN+rVV10", "program": "our DFT code", "energy_above_hull_meV_per_atom": 29, "magnetic_order": "none"}, "notes_on_the_results": {"notes": ["Aligned by the mean electrostatic potential, HSE06's valence-band top lies 0.25 eV below r²SCAN+rVV10's, and its conduction-band bottom 0.13 eV above r²SCAN+rVV10's, whose gap is 1.78 eV with the supercell's settings. These values leave out spin–orbit coupling, which narrows the ground state's gap by 0.60 eV. Unless it is said below, a deep level stays put while those edges move, so its depth changes by that edge's shift.", "The level (+3/+1) is where those two charges cross, but the charge +2 may be stable between them, since its electron might trap itself in so polar a crystal, and no distortion that would trap it was calculated. The charge of +1 may not be stable at all, since the state at a charge of +2 may lie lower. The level (+1/−3) takes more than one electron at once (negative U), and there the charge 0 lies 0.71 eV higher, −1 lies 0.15 eV higher and −2 lies 0.19 eV higher with its hole self-trapped (and its self-interaction taken out).", "At a charge of −3, its 6 nearest Se (at first 2.81 to 2.86 Å away) move by under 0.05 Å on average. At a charge of +1, one Se atom nearby moves 2.4 Å, into the empty site, and then has 3 Se at 2.45 to 2.98 Å. At a charge of +3, one Se atom nearby moves 3.0 Å, into the empty site, and then has 5 Se at 2.38 to 2.89 Å.", "At a charge of −1 it or the atoms near it can rearrange, but the best such structure that was found misses being stable by 0.15 eV where it comes nearest: its 6 nearest Se (at first 2.81 to 2.86 Å away) move by up to 0.5 Å outwards and 0.1 Å inwards, and two Se have formed a bond of 2.41 Å.", "These energies put the crystal 29 meV per atom above its competing phases of other formulas, which is within the functional's error, so it is taken as level with them, which narrows the chemical potentials' range or fixes them.", "The following capture's numbers are only for information, and aren't settled, since one of its two states is never stable. At a charge of −2 the defect can capture an electron from the conduction-band bottom, which frees 1.65 eV. The atoms then move, by 5.2 amu^½ Å in mass-weighted distance, and give 0.60 eV to phonons, so the emission peaks at 1.04 eV. Of that relaxation, 0.16 eV is the correction for the cell's size, mostly for the ions' polarisation beyond it. The motion and its forces are only those within the cell. By the forces that set off that motion, the phonons' mean energy is 19 meV, and so the Huang–Rhys factor is 32. That makes the band 0.25 eV wide at half its height in the cold, and 0.43 eV at 300 K. The two states' parabolas cross 0.45 eV up, which is the classical barrier to capture without light. Any error in HSE06's gap passes into these energies. This capture is at the level (−2/−3), 0.50 eV above the valence-band top and 1.65 eV below the conduction-band bottom. That isn't among the levels above, since the state at a charge of −2 misses being stable by 0.19 eV where it comes nearest. In that state the hole traps itself. It is shared by two Se, which close from 3.60 to 3.13 Å and hold 42% and 23% of its orbital.", "These further numbers aren't settled. A state at a charge of +2 isn't counted, since this method can't put a further, loosely held hole on the same footing as the trapped first one. If it is counted, then by r²SCAN+rVV10's own states, at +3, +2, +1, 0, −1, −2 and −3, without the trapped one, the metastable (+3/+2) lies 0.63 eV above the valence-band top.", "With the Fermi level at the valence-band top, the formation energy is 3.55 eV at a charge of −2. By these runs that charge is never stable.", "With the Fermi level less than 0.80 eV below the conduction-band bottom its energy is below zero, so it would form until it had pushed the Fermi level back.", "At a charge of +1 and +3 it has in effect become Se on Y's site beside a vacancy of Se. No barrier to that change was calculated, so a plain vacancy may persist, with other levels. Only the nearest neighbours are listed, so longer bonds may be left out.", "The remaining notes are on the crystal's structure and ground state.", "The ground state's band edges weren't searched for again with spin–orbit coupling, so its gap with that may be too wide."], "on_the_method": {"known_error": "This sort of defect wasn't checked systematically, but donors' levels deeper than 0.1 eV were 0.4 eV from measured ones on average, and anion vacancies' 0.6 eV; formation energies were 0.5 eV off for Schottky and Frenkel pairs, nearly all in halides, and a like calculation of neutral oxygen vacancies was 0.8 eV off."}}, "run_times": {"this_property": ["Our DFT code, r²SCAN single point (20 atoms, 18 k-points): 16 s on 4 vCPUs (AMD EPYC).", "Our DFT code, r²SCAN single point (20 atoms, 84 k-points): 18 s on 16 vCPUs (AMD EPYC).", "Our DFT code, r²SCAN single point with band energies, 3 runs (20 atoms): from 8 s (48 k-points, bands at 4 k-points) to 22 s (18 k-points, bands at 66 k-points) on 16 vCPUs (AMD EPYC), summing to 42 s.", "Our DFT code, HSE06 single point with band energies (20 atoms, 18 k-points, bands at 4 k-points): 5.6 min on 16 vCPUs (AMD EPYC).", "Our DFT code, r²SCAN DFPT Γ-point phonons, permittivity and Born charges with their ground state (20 atoms, 36 k-points, further k-points of its own for the field's response): 2.8 min on 16 vCPUs (AMD EPYC).", "Our DFT code, r²SCAN DFPT Γ-point phonons with their ground state (20 atoms, 120 k-points): 2.3 min on 16 vCPUs (AMD EPYC).", "pydefect, finite-size charge corrections, 55 runs: 2 to 10 s each on 4 vCPUs, summing to 2.5 min.", "Its runs, timed or not, include those on the perfect crystal, and any on an element, but not those behind its hull of competing phases."]}}